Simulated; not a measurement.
{"formula": "Ta5Mo3", "space_group": "P2/m", "property": "electric field gradients and quadrupole couplings", "method": {"name": "r²SCAN", "program": "dft", "known_error": "In our tests on 74 crystals, 83 quadrupole couplings of various elements lay typically 10% from the measured ones, and within 25% four times in five, though small ones can be far off."}, "notes": ["The gradients are for atoms at rest. Vzz is the tensor's principal value of largest size. A coupling is the size of eQVzz/h, for the isotope's tabulated quadrupole moment Q (Stone, IAEA, INDC(NDS)-0833, 2021). A site's number counts its element's sites in the structure's order.", "Spin–orbit coupling is left out, which can move the gradients at and beside Ta. In our tests it moved some heavy elements' by next to nothing, and Bi's in Bi₂Se₃ by over half."], "caution": "Some of these results are doubtful; see the notes after them.", "values": {"sites": {"Ta1": {"Vzz_1e21_V_per_m2": 4.6, "asymmetry": 0.78, "isotope": "181Ta", "quadrupole_coupling_size_MHz": 352, "highest_NQR_line_MHz": 70.6}, "Ta2": {"Vzz_1e21_V_per_m2": 1.6, "asymmetry": 0.26, "isotope": "181Ta", "quadrupole_coupling_size_MHz": 123, "highest_NQR_line_MHz": 26.1}, "Ta3": {"Vzz_1e21_V_per_m2": -1.69, "asymmetry": 0.62, "isotope": "181Ta", "quadrupole_coupling_size_MHz": 130, "highest_NQR_line_MHz": 26.6}, "Mo1": {"Vzz_1e21_V_per_m2": 0.65, "asymmetry": 0.58, "Vzz_axis": "at 79° to its shortest bond (to Ta)", "isotope": "95Mo", "quadrupole_coupling_size_MHz": 0.345, "highest_NQR_line_MHz": 0.098}, "Mo2": {"Vzz_1e21_V_per_m2": 0.96, "asymmetry": 0.09, "Vzz_axis": "at 71° to its shortest bond (to Mo)", "isotope": "95Mo", "quadrupole_coupling_size_MHz": 0.508, "highest_NQR_line_MHz": 0.152}}}, "structure": {"cell": {"a": 5.413, "b": 4.535, "c": 5.622, "beta": 99.91}, "sites": [["Ta", "1a", 0, 0, 0], ["Ta", "2m", 0.4819, 0, 0.7466], ["Ta", "2n", 0.2385, 0.5, 0.3764], ["Mo", "1c", 0, 0, 0.5], ["Mo", "2n", 0.2581, 0.5, 0.8814]], "relaxed_in": "r²SCAN", "starting_structure": "a calculated one from the Alexandria database"}, "ground_state": {"method": "r²SCAN", "program": "dft", "energy_above_hull_meV_per_atom": 5, "magnetic_order": "none"}, "notes_on_the_results": {"notes": ["At Mo1, a coarser mesh of k-points changes the gradient by 17%.", "By Löwdin's projections, Mo1's d orbitals hold 5.46 electrons, and dxy + dx²−y² − (dxz + dyz)/2 − dz² is +0.05, with z along the axis of Vzz; Mo2's d orbitals hold 5.40 electrons, and dxy + dx²−y² − (dxz + dyz)/2 − dz² is −0.01, with z along the axis of Vzz. These counts move charge from anions to cations, so they compare only between sites with like neighbours, and to about 0.03 electron. A positive imbalance makes Vzz more positive, but uneven p orbitals, which aren't counted, often outweigh it.", "At Ta1, Ta2 and Ta3, a coarser mesh of k-points may change the gradient by up to a quarter, or by 0.04 × 10²¹ V/m² where it is small.", "The remaining notes are on the crystal's structure and ground state.", "Another structure of this formula, one from OQMD in space group P4/mmm, lies 5 meV per atom below the crystal."]}, "run_times": {"this_property": ["r²SCAN single point with electric field gradients, 2 runs (8 atoms): 17 s (1,344 k-points) and 31 s (3,000 k-points) on 16 vCPUs (AMD EPYC).", "r²SCAN single point (8 atoms, 648 k-points): 16 s on 16 vCPUs (AMD EPYC).", "Together these used 17 vCPU-minutes."]}}